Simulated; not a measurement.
{"formula": "Y6C2O", "space_group": "C2/m", "property": "plasma frequency and Fermi velocity", "method": {"name": "r²SCAN+rVV10", "program": "The DFT code and BoltzTraP2 26.3.1", "known_error": "In our tests on 28 metals, its plasma frequencies missed the measured ones by 13% in the median and were mostly too high, most of all in the magnets Fe and FeSn, at 1.7 and 2.6 times the measured."}, "notes": ["BoltzTraP2 interpolated the bands from 791 irreducible k-points. The sums over the Fermi surface are at 300 K, without spin–orbit coupling. The plasma frequency is Drude's, unscreened. All electrons are taken to have one mean free path λ, which isn't calculated. Correlations that make electrons heavier are left out."], "values": {"plasma_frequency_eV": 2.46, "rms_fermi_velocity_1e5_m_per_s": 3.05, "resistivity_times_mean_free_path_1e-16_ohm_m2": 25.9, "lowest_plasma_frequency_eV": 1.38, "highest_plasma_frequency_eV": 3.18, "resistivity_times_mean_free_path_along_best_axis_1e-16_ohm_m2": 15.9, "resistivity_times_mean_free_path_along_worst_axis_1e-16_ohm_m2": 76.9}, "structure": {"cell": {"a": 15.654, "b": 3.576, "c": 7.243, "beta": 104.73}, "sites": [["Y", "4i", 0.1617, 0, 0.0953], ["Y", "4i", 0.17, 0, 0.5692], ["Y", "4i", 0.4954, 0, 0.7616], ["C", "4i", 0.3372, 0, 0.6737], ["O", "2a", 0, 0, 0]], "relaxed_in": "r²SCAN+rVV10", "starting_structure": "a calculated one from the Alexandria database"}, "ground_state": {"method": "r²SCAN+rVV10", "program": "dft", "energy_above_hull_meV_per_atom": 54, "magnetic_order": "none"}, "notes_on_the_results": {"notes": ["The plasma frequency is 3.18 eV along b, 2.48 at 28° from the normal to the ab plane and 1.38 at 6° from [10−1], with a root mean square of 2.46. On their own k-mesh, these sums have 0.54 states per eV and atom at the Fermi level.", "The resistivity times λ is 15.9 × 10⁻¹⁶ Ω m² along b, 25.1 at 27° from the normal to the ab plane and 76.9 at 5° from [10−1], with a harmonic mean of 25.9."]}, "run_times": {"this_property": ["r²SCAN+rVV10 single point with band energies, 5 runs (9 atoms, 270 k-points): from 8 s (bands at 320 k-points) to 19 s (bands at 791 k-points) on 16 vCPUs (AMD EPYC), summing to 64 s.", "BoltzTraP2, band interpolation and Boltzmann transport, 3 runs (9 atoms, 6 bands): from 3 s (128 irreducible k-points) to 4 s (791 irreducible k-points) on 4 vCPUs (AMD EPYC), summing to 10 s.", "Together these used 18 vCPU-minutes."]}}